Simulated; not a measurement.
{"formula": "Mn6GaAl", "space_group": "P4/mmm", "property": "electric field gradients and quadrupole couplings", "method": {"name": "r²SCAN", "program": "dft", "known_error": "In our tests on 74 crystals, none a known magnet or with a U, 83 quadrupole couplings lay typically 10% from the measured ones, but small ones can be far off, and in four salts with nearly degenerate d orbitals Fe's Mössbauer splittings were mostly 1.6 to 3 times too large."}, "notes": ["The gradients are for atoms at rest. Vzz is the tensor's principal value of largest size. A coupling is the size of eQVzz/h, for the isotope's tabulated quadrupole moment Q (Stone, IAEA, INDC(NDS)-0833, 2021). A site's number counts its element's sites in the structure's order.", "The remaining notes are on the crystal's structure and ground state.", "r²SCAN can give a metal moments that are too large, or that the real one lacks, and can choose the wrong order.", "r²SCAN's large moments on Mn made several metals' volumes over 5% too large in our tests."], "caution": "Some of these results are doubtful; see the notes after them.", "structure": {"cell": {"a": 4, "c": 7.09}, "sites": [["Mn", "1a", 0, 0, 0], ["Mn", "1b", 0, 0, 0.5], ["Mn", "4i", 0, 0.5, 0.251], ["Ga", "1c", 0.5, 0.5, 0], ["Al", "1d", 0.5, 0.5, 0.5]], "relaxed_in": "r²SCAN", "starting_structure": "a guess, made by putting other elements into another crystal's structure, and relaxing or resizing it with learned potentials"}, "values": {"sites": {"Mn1": {"Vzz_1e21_V_per_m2": -1.24, "asymmetry": 0.0, "isotope": "55Mn", "quadrupole_coupling_size_MHz": 9.91, "highest_NQR_line_MHz": 2.97}, "Mn2": {"Vzz_1e21_V_per_m2": -3.16, "asymmetry": 0.0, "isotope": "55Mn", "quadrupole_coupling_size_MHz": 25.2, "highest_NQR_line_MHz": 7.56}, "Mn3": {"Vzz_1e21_V_per_m2": -4.14, "asymmetry": 0.5, "isotope": "55Mn", "quadrupole_coupling_size_MHz": 33.0, "highest_NQR_line_MHz": 9.48}, "Ga": {"Vzz_1e21_V_per_m2": -0.34, "asymmetry": 0.0, "isotope": "69Ga", "quadrupole_coupling_size_MHz": 1.41, "highest_NQR_line_MHz": 0.707}, "Al": {"Vzz_1e21_V_per_m2": 1.01, "asymmetry": 0.0, "Vzz_axis": "along c", "isotope": "27Al", "quadrupole_coupling_size_MHz": 3.58, "highest_NQR_line_MHz": 1.07}}}, "ground_state": {"method": "r²SCAN", "program": "dft", "energy_above_hull_meV_per_atom": 40, "magnetic_order": "antiferromagnetic"}, "notes_on_the_results": {"notes": ["By Löwdin's projections, Al's p orbital along the axis of Vzz holds 0.87 electrons, and the two across it 1.01 each on average. These counts move charge from anions to cations, so they compare only between sites with like neighbours, and to about 0.03 electron. In our tests an imbalance of under 0.2 electron followed the gradient poorly.", "At Mn1, Mn2, Mn3 and Ga, a coarser mesh of k-points may change the gradient by up to a quarter, or by 0.04 × 10²¹ V/m² where it is small.", "The gradients are those of the magnetic state, whose order, uneven filling of the orbitals or slight distortion can give a site a gradient or an asymmetry that the structure's symmetry forbids. Where it makes a site's atoms differ, the largest is given. Vzz runs from −4.14 to −1.61 at Mn3. An NQR line leaves out the hyperfine field of that order, which would split it.", "The remaining notes are on the crystal's structure and ground state.", "Learned potentials relaxed some other structures of this formula and put them higher, and DFT didn't calculate them, so one may still be lower.", "In its magnetic order, a distortion shifts atoms by up to 0.09 Å, which is averaged out in the structure that is given."]}, "run_times": {"this_property": ["r²SCAN single point with electric field gradients, 2 runs (16 atoms, spin-polarised): 39 s (392 k-points) and 51 s (768 k-points) on 16 vCPUs (AMD EPYC).", "r²SCAN single point (16 atoms, 392 k-points, spin-polarised): 43 s on 16 vCPUs (AMD EPYC).", "Together these used 35 vCPU-minutes."]}}